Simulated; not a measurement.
{"series": "CHCHCHCC* → CHCHCH* + C2*, on the clean faces of conductors", "what_changes": "the face", "about": "These values are gathered from the members' own records, and the series may have further members that aren't given here. A pair of members is compared in the methods that have both. The methods disagree on it if two put it in opposite orders, each by more than any stated margin, and it's otherwise too close to tell if one is within that margin. Signs are counted likewise. A percentage is null where the mean size is within the margin. Agreement between methods doesn't show that they're right.", "quantities": [{"quantity": "the reaction's energy, in eV", "methods_and_checks": ["Plane-wave PAW DFT. rev-vdW-DF2 made the structures and vibrations, from starts that learned potentials proposed, and r²SCAN+rVV10, optB88-vdW and RPBE are single points on those structures. optB88-vdW is close kin to rev-vdW-DF2, so their agreement shows little, and RPBE has no dispersion, so it binds large fragments too weakly. A star marks what is adsorbed. Each fragment is alone in its cell on a clean face, where a film that grows is crowded and rough. Energies are electronic, with no zero-point energy unless they say so. Against 9 binding energies of H, O and small molecules on Ru, Rh and Ir, derived from measurements, the mean absolute error was 0.33 eV (29% of the mean size) in rev-vdW-DF2, 0.49 (43%) in r²SCAN+rVV10, 0.33 (29%) in optB88-vdW and 0.29 (25%) in RPBE. In rev-vdW-DF2, all of them were too strong. RPBE's error is mostly that of NH₃ and two alkanes, which it binds too weakly or not at all. In rev-vdW-DF2, 7 differences between them of over 0.2 eV (0.61 on average) were 25% off, and 100% had the right sign. So rev-vdW-DF2 missed our pass mark (0.2 eV and 25%, with differences under 50% off and 85% right in sign). Trends between faces are barely tested. No measured case had a halogen, a precursor or a large ligand, or was on Mo or a compound."], "members": [{"member": "CoSi₂(111)", "rev-vdW-DF2": 0.57, "r²SCAN+rVV10": 0.48, "optB88-vdW": 0.54, "RPBE": 0.58}, {"member": "NiSi(111)", "rev-vdW-DF2": -0.01, "r²SCAN+rVV10": -0.2, "optB88-vdW": -0.03, "RPBE": -0.01}, {"member": "PtSi(011)", "note": "CHCHCHCC* moves an atom of the slab by 0.87 Å, so it doesn't simply lie on the face as that was cut.", "rev-vdW-DF2": 1.13, "r²SCAN+rVV10": 0.97, "optB88-vdW": 1.1, "RPBE": 1.09}, {"member": "RuAl(100)", "rev-vdW-DF2": 0.32, "r²SCAN+rVV10": 0.18, "optB88-vdW": 0.24, "RPBE": 0.28}, {"member": "hexagonal MoSi₂(10-11)", "rev-vdW-DF2": 0.53, "r²SCAN+rVV10": 0.55, "optB88-vdW": 0.55, "RPBE": 0.78}, {"member": "δ-Ni₂Si(100)", "rev-vdW-DF2": 0.35, "r²SCAN+rVV10": 0.33, "optB88-vdW": 0.4, "RPBE": 0.22}, {"member": "η₂-CuAl(001)", "note": "CHCHCHCC* moves an atom of the slab by 1.3 Å, so it doesn't simply lie on the face as that was cut.", "rev-vdW-DF2": 0.33, "r²SCAN+rVV10": 0.12, "optB88-vdW": 0.32, "RPBE": 0.16}, {"member": "θ-CuAl₂(001)", "rev-vdW-DF2": 0.32, "r²SCAN+rVV10": 0.49, "optB88-vdW": 0.16, "RPBE": 0.16}], "agreement": {"margin": 0.05, "all methods but RPBE": {"on_each_member's_sign": {"agree": 7, "disagree": 0, "too_close_to_tell": 1}, "on_each_pair's_order": {"agree": 20, "disagree": 4, "too_close_to_tell": 4}}, "all methods": {"on_each_member's_sign": {"agree": 7, "disagree": 0, "too_close_to_tell": 1}, "on_each_pair's_order": {"agree": 20, "disagree": 5, "too_close_to_tell": 3}}, "r²SCAN+rVV10 against rev-vdW-DF2": {"on_each_member's_sign": {"agree": 7, "disagree": 0, "too_close_to_tell": 1}, "on_each_pair's_order": {"agree": 20, "disagree": 0, "too_close_to_tell": 8}, "mean_difference": -0.0775, "mean_absolute_difference_as_percent_of_the_mean_size": 28.1, "mean_absolute_difference_in_changes_between_members_as_percent_of_their_mean_size": 42.3}, "optB88-vdW against rev-vdW-DF2": {"on_each_member's_sign": {"agree": 7, "disagree": 0, "too_close_to_tell": 1}, "on_each_pair's_order": {"agree": 21, "disagree": 0, "too_close_to_tell": 7}, "mean_difference": -0.0325, "mean_absolute_difference_as_percent_of_the_mean_size": 11.2, "mean_absolute_difference_in_changes_between_members_as_percent_of_their_mean_size": 20.6}, "RPBE against rev-vdW-DF2": {"on_each_member's_sign": {"agree": 7, "disagree": 0, "too_close_to_tell": 1}, "on_each_pair's_order": {"agree": 21, "disagree": 0, "too_close_to_tell": 7}, "mean_difference": -0.035, "mean_absolute_difference_as_percent_of_the_mean_size": 22.5, "mean_absolute_difference_in_changes_between_members_as_percent_of_their_mean_size": 42.3}}}, {"quantity": "the barrier, as the rise from the reactants to the highest of them, the top and the products, in eV", "methods_and_checks": ["Plane-wave PAW DFT. rev-vdW-DF2 made the structures and vibrations, from starts that learned potentials proposed, and r²SCAN+rVV10, optB88-vdW and RPBE are single points on those structures. optB88-vdW is close kin to rev-vdW-DF2, so their agreement shows little, and RPBE has no dispersion, so it binds large fragments too weakly. A star marks what is adsorbed. Each fragment is alone in its cell on a clean face, where a film that grows is crowded and rough. Energies are electronic, with no zero-point energy unless they say so. Against 15 barriers of small molecules on Ru, Rh, Ir and NiAl, derived from measurements (three are those of functionals that match molecular beams, one of them RPBE), the mean absolute error was 0.41 eV (46% of the mean size) in rev-vdW-DF2, 0.50 (55%) in r²SCAN+rVV10, 0.35 (39%) in optB88-vdW and 0.16 (18%) in RPBE. On average rev-vdW-DF2 put the 7 from the gas 0.56 eV (77%) too low, the 5 splittings on the surface 0.29 eV (31%) too low and the 3 recombinations 0.28 eV (22%) too high. In rev-vdW-DF2, 29 differences between them of over 0.2 eV (0.87 on average) were 58% off, and 86% had the right sign. So rev-vdW-DF2 missed our pass mark (0.2 eV and 25%, with differences under 50% off and 85% right in sign). RPBE met it. Trends between faces are barely tested. No measured case had a halogen, a precursor or a large ligand, or was on Mo or a silicide."], "members": [{"member": "CoSi₂(111)", "rev-vdW-DF2": 1.18, "r²SCAN+rVV10": 1.24, "optB88-vdW": 1.16, "RPBE": 1.24}, {"member": "NiSi(111)", "rev-vdW-DF2": 1.52, "r²SCAN+rVV10": 1.47, "optB88-vdW": 1.54, "RPBE": 1.61}, {"member": "PtSi(011)", "note": "CHCHCHCC* moves an atom of the slab by 0.87 Å, so it doesn't simply lie on the face as that was cut.", "rev-vdW-DF2": 2.07, "r²SCAN+rVV10": 2.16, "optB88-vdW": 2.03, "RPBE": 2.22}, {"member": "RuAl(100)", "rev-vdW-DF2": 1.15, "r²SCAN+rVV10": 1.1, "optB88-vdW": 1.08, "RPBE": 1.16}, {"member": "hexagonal MoSi₂(10-11)", "rev-vdW-DF2": 2.23, "r²SCAN+rVV10": 2.38, "optB88-vdW": 2.37, "RPBE": 2.34}, {"member": "δ-Ni₂Si(100)", "rev-vdW-DF2": 1.33, "r²SCAN+rVV10": 1.47, "optB88-vdW": 1.34, "RPBE": 1.22}, {"member": "η₂-CuAl(001)", "note": "CHCHCHCC* moves an atom of the slab by 1.3 Å, so it doesn't simply lie on the face as that was cut. The top moves an atom of the slab by 1.27 Å, so it doesn't simply lie on the face as that was cut.", "rev-vdW-DF2": 0.98, "r²SCAN+rVV10": 0.93, "optB88-vdW": 0.9, "RPBE": 0.97}, {"member": "θ-CuAl₂(001)", "rev-vdW-DF2": 0.98, "r²SCAN+rVV10": 1.0, "optB88-vdW": 0.89, "RPBE": 0.94}], "agreement": {"margin": 0.05, "all methods but RPBE": {"on_each_member's_sign": {"agree": 8, "disagree": 0}, "on_each_pair's_order": {"agree": 25, "disagree": 0, "too_close_to_tell": 3}}, "all methods": {"on_each_member's_sign": {"agree": 8, "disagree": 0}, "on_each_pair's_order": {"agree": 24, "disagree": 0, "too_close_to_tell": 4}}, "r²SCAN+rVV10 against rev-vdW-DF2": {"on_each_member's_sign": {"agree": 8, "disagree": 0}, "on_each_pair's_order": {"agree": 25, "disagree": 0, "too_close_to_tell": 3}, "mean_difference": 0.0388, "mean_absolute_difference_as_percent_of_the_mean_size": 5.3, "mean_absolute_difference_in_changes_between_members_as_percent_of_their_mean_size": 18.2}, "optB88-vdW against rev-vdW-DF2": {"on_each_member's_sign": {"agree": 8, "disagree": 0}, "on_each_pair's_order": {"agree": 26, "disagree": 0, "too_close_to_tell": 2}, "mean_difference": -0.0162, "mean_absolute_difference_as_percent_of_the_mean_size": 4.1, "mean_absolute_difference_in_changes_between_members_as_percent_of_their_mean_size": 15.3}, "RPBE against rev-vdW-DF2": {"on_each_member's_sign": {"agree": 8, "disagree": 0}, "on_each_pair's_order": {"agree": 25, "disagree": 0, "too_close_to_tell": 3}, "mean_difference": 0.0325, "mean_absolute_difference_as_percent_of_the_mean_size": 5.1, "mean_absolute_difference_in_changes_between_members_as_percent_of_their_mean_size": 18.9}}}]}